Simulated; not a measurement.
{"formula": "YRuF6", "space_group": "R-3", "property": "effective masses", "method": {"name": "r²SCAN without spin–orbit coupling or phonons, as the bare bands' conductivity masses, averaged over each edge's carriers at 300 K", "program": "The DFT code and BoltzTraP2 26.3.1"}, "notes": ["A carrier's mass is the harmonic mean over directions.", "The distance to the next band is the least at one k-point, among the states within 0.1 eV of the edge.", "A density-of-states mass is that of one band with both spins which would hold as many carriers.", "The moments are held in their order, which a real crystal may have lost at 300 K. Another order, even of nearly the same energy, can halve or double a heavy mass.", "Coordinates of k are in the reciprocal axes of the conventional cell.", "The remaining notes are on the crystal's structure and ground state.", "r²SCAN can choose the wrong magnetic order, or give one to a crystal that really has none."], "caution": "Some of these results are doubtful; see the notes after them.", "structure": {"cell": {"a": 5.408, "c": 14.527}, "sites": [["Y", "3a", 0, 0, 0], ["Ru", "3b", 0, 0, 0.5], ["F", "18f", -0.0511, 0.3002, 0.9133]], "relaxed_in": "r²SCAN", "starting_structure": "a calculated one from the Open Quantum Materials Database"}, "values": {"electron_mass_mₑ": 20, "electron_masses_by_direction_mₑ": {"in the ab plane": 23, "along c": 16}, "electron_density_of_states_mass_mₑ": 6.9, "effective_density_of_conduction_states_at_300_K_per_cm3": 4.6e+20, "conduction_bottom_at": "Γ", "distance_to_the_next_conduction_band_of_its_spin_eV": 1.65, "distance_to_the_conduction_bottom_of_the_other_spin_eV": 1.4, "hole_mass_mₑ": 15, "hole_masses_by_direction_mₑ": {"in the ab plane": 20, "along c": 10}, "hole_density_of_states_mass_mₑ": 14, "effective_density_of_valence_states_at_300_K_per_cm3": 1.3e+21, "valence_top_at": "zone-boundary point k = (0, 0, 1.5)", "distance_to_the_next_valence_band_of_its_spin_eV": 0.0, "distance_to_the_valence_top_of_the_other_spin_eV": 0.43}, "ground_state": {"method": "r²SCAN", "program": "dft", "energy_above_hull_meV_per_atom": 81, "magnetic_order": "ferromagnetic", "kind_of_order_is_decided_in_this_method": false}, "notes_on_the_results": {"notes": ["Two bands of one spin meet at the valence top, to within 5 meV.", "The gap of these bands, 0.77 eV, is well under HSE06's, 2.69, so their edges may be other states than the real ones, or have other shapes.", "The remaining notes are on the crystal's structure and ground state.", "The magnetic order is undecided, since the lowest states are too close to rank with confidence.", "The gap depends on the order: in r²SCAN and on the same k-points, another state, with opposed spins and no net moment, has a gap that is 0.09 eV wider.", "Without a U, the gap in r²SCAN of a compound with moments on an open d shell can be several times too narrow.", "The ground state leaves out spin–orbit coupling, which is strong on Ru, and can change or remove the moments, and with them the order and any gap."], "on_the_method": {"known_error": "We have no test on magnets or on bands as narrow as its electrons' and holes', whose masses depend strongly on the functional, and whose real carriers often hop as small polarons."}}, "run_times": {"this_property": ["r²SCAN single point with band energies, 4 runs (8 atoms, 400 k-points, spin-polarised): from 7 s (bands at 74 k-points) to 17 s (bands at 320 k-points) on 16 vCPUs (AMD EPYC), summing to 56 s.", "BoltzTraP2, band interpolation and Boltzmann transport (8 atoms, 5 bands, 332 irreducible k-points): 7 s on 4 vCPUs (Intel Xeon).", "Together these used 15 vCPU-minutes."]}}